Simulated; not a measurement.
{"formula": "La4Ni3Bi8", "space_group": "P-4m2", "property": "Bader charges", "method": {"name": "r²SCAN+rVV10, with Bader's analysis of the density", "program": "our DFT code", "known_error": "In our tests on over 100 crystals, our DFT code's and VASP's mean charges of an element differed by 0.01 e in the median, and by about 0.3 e at most, in perchlorates, where our DFT code's match a calculation with all the electrons."}, "notes": ["Sites are numbered by element in the order of the structure's list, and are given only where an element's atoms differ by 0.05 e or more.", "A Bader charge is not an oxidation state: in a salt it's usually smaller, and in an alloy it also counts how the atoms share the space.", "Our own script averages the atoms' charges, and gives any maximum of the density on a bond between two like atoms of a non-metal or metalloid to those atoms.", "Electrons between the atoms, as in an electride, count as an atom's unless the density has a maximum there.", "The values leave out spin–orbit coupling."], "structure": {"cell": {"a": 4.553, "c": 19.862}, "sites": [["La", "2g", 0, 0.5, 0.1166], ["La", "2g", 0, 0.5, 0.6138], ["Ni", "1a", 0, 0, 0], ["Ni", "1b", 0.5, 0.5, 0], ["Ni", "1c", 0.5, 0.5, 0.5], ["Bi", "2e", 0, 0, 0.2505], ["Bi", "2f", 0.5, 0.5, 0.2517], ["Bi", "2g", 0, 0.5, 0.437], ["Bi", "2g", 0, 0.5, 0.9336]], "relaxed_in": "r²SCAN+rVV10", "starting_structure": "a calculated one from the Alexandria database"}, "values": {"mean_charges_e": {"La": 1.47, "Ni": -0.38, "Bi": -0.59}, "charges_of_unlike_sites_e": {"Ni1": -0.35, "Ni2": -0.35, "Ni3": -0.45, "Bi1": -0.54, "Bi2": -0.52, "Bi3": -0.74, "Bi4": -0.56}, "mean_basin_volumes_Å3": {"La": 23.5, "Ni": 15.6, "Bi": 33.9}}, "ground_state": {"method": "r²SCAN+rVV10", "program": "our DFT code", "energy_above_hull_meV_per_atom": 18, "magnetic_order": "none"}, "run_times": {"this_property": ["Our DFT code, r²SCAN+rVV10 single point with Bader charges (15 atoms, 256 k-points): 43 s on 16 vCPUs (AMD EPYC)."]}}